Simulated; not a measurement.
{"material": "Pm-3m NdHg(111) on P6₃/mmc Co(0001)", "family": "joints between two conductors", "design": {"substrate": "Co", "film": "NdHg", "fit": 1}, "method": "One abrupt interface between two stoichiometric slabs in vacuum, at 0 K, with the film strained to the substrate. Indices are on the axes of each space group's standard setting. Each crystal was relaxed beforehand in r²SCAN+rVV10 in VASP. The learned potential PET-MAD ranked its faces and endings, and with D3 chose the arrangement, and but for magnetic metals and some other magnets set the film's thinning and inner displacements and each slab's far face, which DFT holds as they are. r²SCAN+rVV10 in our DFT code (PAW, 480 eV, dipole correction) relaxed up to 6 Å on each side of the interface, and the same atoms of each slab alone, for up to three pairs of endings. The values are those of the pair with the highest work of separation less the cost of its two cuts, which is the potential's less what the bare slabs gain in DFT.", "check_against_measurements": {"summary": "The works were compared with published values for 30 pairs. The 6 pairs of solid elements, whose values rest on estimated surface energies, were 0.27 J/m² off (root mean square), but the 24 of a metal on a carbide, nitride or boride, mostly measured as liquid drops and then raised by 28% (the median by which the solid metals' calculated surface energies exceed their liquids' measured surface tensions), were 1.3 J/m² too high on average, and their differences hardly beat predicting none (1.15 against 1.26 J/m²). The work functions of 41 faces, nearly all of elements, were 0.31 eV off, and 0.11 eV too low on average. Works between other compounds, and the distance, are unchecked. About a fifth of the library was added after this comparison: most of its magnets, ordered alloys and semimetals, every crystal of over 24 atoms, and those with Pr, Nd or a noble gas.", "properties": {"work of separation": {"bar": "missed, with an error in a change of 1.18 J/m², against a bar of 0.45 and 1.44 for predicting no change", "least_change_taken_as_resolved": "1.45 J/m²"}, "contact potential": {"bar": "missed, with an error in a change of 0.41 eV, against a bar of 0.30 and 0.82 for predicting no change", "least_change_taken_as_resolved": "0.45 eV"}}}, "warnings": ["The 4f electrons of Nd are held in the core, as for a trivalent atom, by pslibrary's PAW files with an added f projector that was set by agreement with VASP.", "Nothing tests how far the two crystals would react in time, or whether this interface could be grown. Other faces, endings or oxygen contents can give very different values."], "caution": "Some of these results are doubtful; see the notes after them.", "substrate": {"formula": "Co", "space_group": "P6_3/mmc", "lattice_lengths_A": [2.466, 2.466, 4.003], "face": "(0001)", "cells_in_the_ending": 1, "outer_planes_before_relaxing": "Co, Co at 2.0 Å", "bare_work_function_eV": 5.07}, "film": {"formula": "NdHg", "space_group": "Pm-3m", "lattice_lengths_A": [3.8, 3.8, 3.8], "face": "(111)", "cells_in_the_ending": 1, "outer_planes_before_relaxing": "Hg, Nd at 1.1 Å, Hg at 2.2 Å", "on_the_relaxed_bare_face": "each element's outermost atom lies at a depth of 0.0 Å for Hg and 0.9 Å for Nd", "note": "The lattice lengths are the unstrained crystal's, and the bare levels the strained film's.", "bare_work_function_eV": 4.02}, "fit": "3 cells of NdHg(111) on 13 of Co(0001), with [11-2] along [7-5-20], in 68.5 Å² and 114 atoms; the film is strained by −4.5% and −4.5% in the plane and +6.2% along its normal", "values": {"work_of_separation_J_per_m2": 2.75, "shortest_distance_across_A": 2.62, "contact_potential_eV": -1.05}, "standard_errors": {}, "definitions": {"work_of_separation_J_per_m2": "The energy to part the interface into two relaxed slabs, with the film still strained.", "shortest_distance_across_A": "The shortest distance between an atom of the substrate and one of the film.", "contact_potential_eV": "The film's work function less the substrate's, on the bare faces that join."}, "search": ["the learned potential PET-MAD, with D3's dispersion, relaxed 32 placings of 2 pairs of endings, and has a work of separation of 3.49 J/m² for this one", "Co ends, before relaxing and in one cell of its face, in Co, Co at 2.0 Å", "NdHg ends, before relaxing and in one cell of its face, in Hg, Nd at 1.1 Å, Hg at 2.2 Å", "the potential has no spin, and was given Ni in place of Co and La in place of Nd", "in the search, ferromagnetic Co kept its bulk's structure throughout"], "other_endings": ["in the same DFT with NdHg ending in Nd, Hg at 1.1 Å, Nd at 2.2 Å, which ranks 0.33 J/m² behind: contact potential −2.52 eV and work of separation 2.38 J/m², with a bare work function of 2.55 eV for NdHg and Nd–Co nearest across (its joined cell's furthest atom, of Hg, moved 1.03 Å; less sure, for a slab that may have changed form)"], "bonding": "shortest distance across 2.62 Å (Nd–Co, the film's atom first); contacts within 1.17 times their covalent radii and 0.7 Å of both atoms' shortest: Nd–Co 4.4 per nm² at 2.62–2.63 Å, Hg–Co 8.8 per nm² at 2.64–2.71 Å", "structure": {"cell_A": [[-2.466, 8.543, 0.0], [-6.166, -6.408, 0.0], [0.0, 0.0, 38.4]], "symbols": "Co Co Co Co Co Co Co Co Co Co Co Co Co Co Co Co Co Co Co Co Co Co Co Co Co Co Co Co Co Co Co Co Co Co Co Co Co Co Co Co Co Co Co Co Co Co Co Co Co Co Co Co Co Co Co Co Co Co Co Co Co Co Co Co Co Co Co Co Co Co Co Co Co Co Co Co Co Co Nd Hg Nd Hg Nd Hg Nd Hg Nd Hg Nd Hg Nd Hg Nd Hg Nd Hg Nd Hg Nd Hg Nd Hg Nd Hg Nd Hg Nd Hg Nd Hg Nd Hg Nd Hg", "substrate_atoms": 78, "positions_from_the_learned_potential_A": [[-4.93, -2.85, 6.55], [-3.7, -3.56, 8.55], [-4.93, -2.85, 10.56], [-3.7, -3.56, 12.56], [-4.93, -2.85, 14.56], [-3.7, -3.56, 16.56], [-6.17, -0.71, 6.55], [-4.93, -1.42, 8.55], [-6.17, -0.71, 10.56], [-4.93, -1.42, 12.56], [-6.17, -0.71, 14.56], [-4.93, -1.42, 16.56], [-7.4, 1.42, 6.55], [-6.17, 0.71, 8.55], [-7.4, 1.42, 10.56], [-6.17, 0.71, 12.56], [-7.4, 1.42, 14.56], [-6.17, 0.71, 16.56], [-3.7, -0.71, 6.55], [-2.47, -1.42, 8.55], [-3.7, -0.71, 10.56], [-2.47, -1.42, 12.56], [-3.7, -0.71, 14.56], [-2.47, -1.42, 16.56], [-4.93, 1.42, 6.55], [-3.7, 0.71, 8.55], [-4.93, 1.42, 10.56], [-3.7, 0.71, 12.56], [-4.93, 1.42, 14.56], [-3.7, 0.71, 16.56], [-6.17, 3.56, 6.55], [-4.93, 2.85, 8.55], [-6.17, 3.56, 10.56], [-4.93, 2.85, 12.56], [-6.17, 3.56, 14.56], [-4.93, 2.85, 16.56], [-2.47, 1.42, 6.55], [-1.23, 0.71, 8.55], [-2.47, 1.42, 10.56], [-1.23, 0.71, 12.56], [-2.47, 1.42, 14.56], [-1.23, 0.71, 16.56], [-3.7, 3.56, 6.55], [-2.47, 2.85, 8.55], [-3.7, 3.56, 10.56], [-2.47, 2.85, 12.56], [-3.7, 3.56, 14.56], [-2.47, 2.85, 16.56], [-4.93, 5.7, 6.55], [-3.7, 4.98, 8.55], [-4.93, 5.7, 10.56], [-3.7, 4.98, 12.56], [-4.93, 5.7, 14.56], [-3.7, 4.98, 16.56], [-6.17, -4.98, 6.55], [-7.4, 2.85, 8.55], [-6.17, -4.98, 10.56], [-7.4, 2.85, 12.56], [-6.17, -4.98, 14.56], [-7.4, 2.85, 16.56], [-1.23, 3.56, 6.55], [-6.17, -3.56, 8.55], [-1.23, 3.56, 10.56], [-6.17, -3.56, 12.56], [-1.23, 3.56, 14.56], [-6.17, -3.56, 16.56], [-2.47, 5.7, 6.55], [-7.4, -1.42, 8.55], [-2.47, 5.7, 10.56], [-7.4, -1.42, 12.56], [-2.47, 5.7, 14.56], [-7.4, -1.42, 16.56], [-1.23, -0.71, 6.55], [-2.47, 7.12, 8.55], [-1.23, -0.71, 10.56], [-2.47, 7.12, 12.56], [-1.23, -0.71, 14.56], [-2.47, 7.12, 16.56], [-3.71, 2.12, 31.85], [-0.83, 1.41, 30.75], [-2.89, -0.72, 29.44], [-3.7, 2.13, 28.3], [-0.83, 1.42, 26.92], [-2.88, -0.72, 25.67], [-3.71, 2.13, 24.5], [-0.83, 1.36, 23.18], [-2.96, -0.69, 21.97], [-3.7, 2.13, 20.77], [-1.19, 0.72, 18.89], [-3.65, -1.31, 18.82], [-4.94, -2.87, 31.85], [-4.53, 4.97, 30.75], [-6.58, 2.84, 29.44], [-4.94, -2.85, 28.3], [-4.53, 4.98, 26.92], [-6.58, 2.84, 25.67], [-4.94, -2.85, 24.5], [-4.48, 5.01, 23.18], [-6.52, 2.9, 21.97], [-4.94, -2.85, 21.0], [-3.73, 5.01, 18.89], [-6.71, 3.82, 18.82], [-2.47, 7.1, 31.85], [-5.76, -0.02, 30.75], [-1.65, 4.26, 29.44], [-2.47, 7.11, 28.3], [-5.76, -0.01, 26.92], [-1.65, 4.27, 25.67], [-2.47, 7.11, 24.5], [-5.82, 0.02, 23.18], [-1.63, 4.18, 21.97], [-2.47, 7.11, 21.2], [-6.18, 0.66, 18.89], [-6.91, -2.51, 18.82]], "relaxed_positions_A": [[-4.93, -2.85, 6.55], [-3.7, -3.56, 8.55], [-4.93, -2.85, 10.56], [-3.71, -3.56, 12.53], [-4.93, -2.85, 14.61], [-3.67, -3.52, 16.57], [-6.17, -0.71, 6.55], [-4.93, -1.42, 8.55], [-6.17, -0.71, 10.56], [-4.93, -1.42, 12.53], [-6.16, -0.74, 14.56], [-4.98, -1.42, 16.57], [-7.4, 1.42, 6.55], [-6.17, 0.71, 8.55], [-7.4, 1.42, 10.56], [-6.17, 0.71, 12.53], [-7.41, 1.43, 14.56], [-6.17, 0.72, 16.42], [-3.7, -0.71, 6.55], [-2.47, -1.42, 8.55], [-3.7, -0.71, 10.56], [-2.47, -1.42, 12.51], [-3.7, -0.71, 14.63], [-2.42, -1.42, 16.56], [-4.93, 1.42, 6.55], [-3.7, 0.71, 8.55], [-4.93, 1.42, 10.56], [-3.7, 0.71, 12.52], [-4.91, 1.43, 14.59], [-3.7, 0.7, 16.61], [-6.17, 3.56, 6.55], [-4.93, 2.85, 8.55], [-6.17, 3.56, 10.56], [-4.94, 2.85, 12.52], [-6.15, 3.56, 14.63], [-4.94, 2.86, 16.61], [-2.47, 1.42, 6.55], [-1.23, 0.71, 8.55], [-2.47, 1.42, 10.56], [-1.23, 0.72, 12.53], [-2.48, 1.43, 14.59], [-1.23, 0.71, 16.42], [-3.7, 3.56, 6.55], [-2.47, 2.85, 8.55], [-3.7, 3.56, 10.56], [-2.47, 2.85, 12.52], [-3.69, 3.54, 14.59], [-2.46, 2.85, 16.62], [-4.93, 5.7, 6.55], [-3.7, 4.98, 8.55], [-4.93, 5.7, 10.56], [-3.71, 4.99, 12.53], [-4.95, 5.7, 14.56], [-3.7, 4.99, 16.42], [-6.17, -4.98, 6.55], [-7.4, 2.85, 8.55], [-6.17, -4.98, 10.56], [-7.4, 2.85, 12.52], [-6.14, -4.97, 14.56], [-7.42, 2.81, 16.56], [-1.23, 3.56, 6.55], [-6.17, -3.56, 8.55], [-1.23, 3.56, 10.56], [-6.17, -3.55, 12.53], [-1.23, 3.55, 14.63], [-6.14, -3.6, 16.56], [-2.47, 5.7, 6.55], [-7.4, -1.42, 8.55], [-2.47, 5.7, 10.56], [-7.4, -1.42, 12.52], [-2.44, 5.7, 14.56], [-7.42, -1.38, 16.56], [-1.23, -0.71, 6.55], [-2.47, 7.12, 8.55], [-1.23, -0.71, 10.56], [-2.47, 7.12, 12.5], [-1.23, -0.74, 14.56], [-2.47, 7.12, 16.59], [-3.69, 2.12, 31.72], [-0.81, 1.41, 30.62], [-2.86, -0.73, 29.31], [-3.68, 2.13, 28.17], [-0.81, 1.41, 26.79], [-2.86, -0.72, 25.54], [-3.69, 2.13, 24.37], [-0.83, 1.36, 23.15], [-2.95, -0.71, 21.99], [-3.71, 2.14, 20.82], [-1.27, 0.77, 19.05], [-3.63, -1.33, 18.91], [-4.92, -2.87, 31.72], [-4.51, 4.97, 30.62], [-6.56, 2.83, 29.31], [-4.92, -2.86, 28.17], [-4.51, 4.97, 26.79], [-6.56, 2.84, 25.54], [-4.92, -2.86, 24.37], [-4.45, 4.99, 23.14], [-6.54, 2.9, 21.99], [-4.92, -2.85, 21.06], [-3.74, 4.94, 19.05], [-6.75, 3.8, 18.91], [-2.45, 7.1, 31.72], [-5.74, -0.02, 30.62], [-1.63, 4.26, 29.31], [-2.45, 7.11, 28.17], [-5.74, -0.01, 26.79], [-1.63, 4.26, 25.54], [-2.45, 7.11, 24.37], [-5.8, 0.03, 23.14], [-1.61, 4.2, 21.97], [-2.47, 7.11, 21.15], [-6.13, 0.7, 19.04], [-6.89, -2.46, 18.91]], "largest_force_eV_per_A": 0.069}, "notes_on_the_results": {"warnings": ["In the joined cell, through much of the slab of NdHg, some distances between neighbours have changed by about 0.3 Å beyond any strain, so it may no longer have the structure that is named."]}, "run_times": ["structure search with the learned potential PET-MAD and D3 (114 atoms): 203 s on 16 vCPUs (AMD EPYC).", "r²SCAN+rVV10 relaxation of a slab in our DFT code, 5 runs (36 to 114 atoms): 116 to 6,084 s each on 16 vCPUs (AMD EPYC, Intel Xeon).", "r²SCAN+rVV10 single point of a slab in our DFT code (114 atoms): 2,680 s on 60 vCPUs (AMD EPYC).", "r²SCAN+rVV10 single point of a slab in our DFT code, 3 runs (36 to 78 atoms): 51 to 143 s each on 16 vCPUs (Intel Xeon).", "r²SCAN+rVV10 single point of a slab in our DFT code (114 atoms): 574 s on 60 vCPUs (AMD EPYC).", "r²SCAN+rVV10 relaxation of a slab in our DFT code (36 atoms): 159 s on 16 vCPUs (Intel Xeon)."]}